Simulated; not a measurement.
{"formula": "NH6AsO4", "space_group": "I-42d", "property": "elastic stiffness", "method": {"name": "r²SCAN, from the stresses under small strains with the atoms relaxed, at 0 K", "program": "dft", "known_error": "In our tests of r²SCAN on semiconductors and insulators without moments, the bulk modulus was typically 6% from the measured one (167 crystals), and the shear modulus 4%, mostly too high (57)."}, "notes": ["The remaining notes are on the crystal's structure and ground state.", "The gap in r²SCAN is typically 20 to 30% too narrow, by our tests."], "caution": "Some of these results are doubtful; see the notes after them.", "structure": {"cell": {"a": 7.583, "c": 7.798}, "sites": [["N", "4a", 0, 0, 0], ["H", "8d", 0.3451, 0.25, 0.125], ["H", "16e", 0.0194, 0.6104, 0.3245], ["As", "4b", 0, 0, 0.5], ["O", "16e", 0.0916, 0.6604, 0.8718]], "relaxed_in": "r²SCAN", "starting_structure": "a calculated one from the Materials Project"}, "values": {"bulk_modulus_GPa": null, "shear_modulus_GPa": null, "young_modulus_GPa": null, "poisson_ratio": null, "elastically_stable": null, "elastic_constants_GPa": null, "density_g_per_cm3": 2.36}, "measured": ["Measured: density 2.31 g/cm³ (single crystal).", "Measured: density 2.311 g/cm³ (298 K)."], "ground_state": {"method": "r²SCAN", "program": "dft", "energy_above_hull_meV_per_atom": 34, "magnetic_order": "none"}, "notes_on_the_results": {"notes": ["A strain of about 1% moves atoms by up to 0.26 Å, and that cell ends about 6 meV per atom below the relaxed crystal. So the crystal is unstable, or only a small barrier keeps it from a lower structure, and there are no reliable elastic constants. Atoms of the site H1, counting that element's sites in the structure's order, move furthest, one of them roughly along b, under the strain ε₃ = +1%, ε₆ = −1.5% (x along a and y in the plane of a and b).", "A linear fit to the stresses all the same gives, in GPa, C₁₁ = 81.4, C₁₂ = 21.9, C₁₃ = 24.1, C₃₃ = 27.3, C₄₄ = 9.1, C₆₆ = 24.1 (atoms relaxed under strains of about 1%, x along a and y in the plane of a and b). Hill's mean of those gives a bulk modulus of 31.8 GPa and a shear modulus of 14.1 GPa. These numbers may be far off, and don't count as results.", "That fit includes the lower structure's stress, so its numbers aren't this crystal's.", "The remaining notes are on the crystal's structure and ground state.", "Learned potentials relaxed some other structures of this formula and put them higher, and DFT didn't calculate them, so one may still be lower."]}, "run_times": {"this_property": ["r²SCAN relaxation in a fixed cell for the elastic constants, 4 runs (24 atoms, 5×5×5 k-mesh): from 29 s (15 steps) to 48 s (12 steps) on 16 vCPUs (AMD EPYC), summing to 2.3 min."]}}